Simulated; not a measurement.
{"step": "Ti(NH2)(HI)I2* → Ti(NH2)I2* + HI*", "face": "TiN(100)", "about": "Part of a network of reactions for the thermal atomic layer deposition of TiN on itself. The slab was cut from the crystal at rev-vdW-DF2's lattice (a = 4.230 Å), and is 6.4 Å thick, with its lowest 50% of atoms held and N and Ti outermost. In rev-vdW-DF2 it had the lowest surface energy of 6 endings with the film's own formula, of 6 low-index faces that aren't polar, each in its smallest cell. In rev-vdW-DF2's tests of this slab with Cl, CO and an adatom, a finer k-mesh than the energies' moved an energy of adsorption by up to 0.03 eV (1.4%), a wider cell (where the site was the same) by 0.010 eV (0.5%), and more held layers by 0.12 eV (6.2%), where the percentages are of those energies' mean size. Its low work function can bring the program's warning of density in the vacuum, but 7.5 Å more vacuum moved the energies of NH₃, NH₂ and Br by under 0.001 eV (0.1% of their binding). Vibrations are taken on a rigid slab, so by the reduced mass the stretch of a bond to one of its N, other than H's, can be a quarter or more too low.", "method": "Plane-wave PAW DFT in our DFT code. rev-vdW-DF2 made the structures and vibrations, from starts that learned potentials proposed, and r²SCAN+rVV10, optB88-vdW and RPBE are single points on those structures. optB88-vdW is close kin to rev-vdW-DF2, so their agreement shows little, and RPBE has no dispersion, so it binds large fragments too weakly. A star marks what is adsorbed. Each fragment is alone in its cell on a clean face, where a film that grows is crowded and rough. Energies are electronic, with no zero-point energy unless they say so. The slab is Ti48N48, with its lowest 48 atoms held, in a cell of 1.07 nm² by 25 Å, with a dipole correction. Its k-mesh is 2×2 shifted for structures and 3×3 for energies, which are extrapolated from a Gaussian smearing of 0.2 eV. Each energy had a search for lower electronic states. rev-vdW-DF2's also tested for a magnet, and the other methods have spin only where it found one. Wavenumbers are with the slab held still, so by the reduced mass the stretch of a bond to one of its atoms is too low, by up to about half where that atom is much the lighter. Reactants and products are each at their lowest found, and apart, from runs that aren't among those timed here. Atoms count as bonded within 1.22 times the sum of their covalent radii plus 0.1 Å, and hollows of different stacking aren't told apart.", "search": "The learned potential PET-MAD began 18 scans and 40 guesses with the bonds half made, and refined the lowest, which it also tried at 24 other places. Another learned potential climbed from 32 copies of the lowest tops. A second search began from a low pose of Ti(NH2)(HI)I2* that DFT had relaxed, and DFT also tried pulling that apart. DFT tried 3 of the lowest paths, and a lower one may exist. Moves between sites and conformers are taken to be faster than the step. One calculator jumped between all these structures, which is the likely cause of any warning on its trajectory's energy.", "known_errors": ["Against 15 barriers of small molecules on Ru, Rh, Ir and NiAl, derived from measurements (three are those of functionals that match molecular beams, one of them RPBE), the mean absolute error was 0.41 eV (46% of the mean size) in rev-vdW-DF2, 0.50 (55%) in r²SCAN+rVV10, 0.35 (39%) in optB88-vdW and 0.16 (18%) in RPBE. On average rev-vdW-DF2 put the 7 from the gas 0.56 eV (77%) too low, the 5 splittings on the surface 0.29 eV (31%) too low and the 3 recombinations 0.28 eV (22%) too high. In rev-vdW-DF2, 29 differences between them of over 0.2 eV (0.87 on average) were 58% off, and 86% had the right sign. So rev-vdW-DF2 missed our pass mark (0.2 eV and 25%, with differences under 50% off and 85% right in sign). RPBE met it. Trends between faces are barely tested. No measured case had a halogen, a precursor or a large ligand, or was on Mo or a silicide.", "In all 26 whole reactions that were checked against tabulated enthalpies (of metal halides, carbonyls and RuO₄), all four methods put the way from the gaseous precursor to the film too far uphill, by a mean 1.6 to 1.9 eV a molecule (47% to 57% of the mean size). Their spread doesn't show this error, and how it's shared among the steps is unknown.", "A random 162 steps were searched again on PET-MAD alone, about three times as hard and from another seed. In rev-vdW-DF2 its top was over 0.1 eV lower (about 14% of a typical barrier) in 24, and that much higher in 11. Only 10 of the lower ones were converged saddles that lead to the products, and those were at most 0.5 eV lower.", "As a test of the program alone, VASP made r²SCAN+rVV10 single points on the same structures for 1099 steps of smaller fragments without spin. Its barriers differed from our DFT code's by a mean 0.004 eV (0.6% of their mean size), and by at most 0.03."], "outcome": "In DFT a rough band between a minimum of the reactants and one of the products showed no saddle above both, so the top is the highest minimum on it.", "top_above_the_reactants_eV": {"rev-vdW-DF2": 0.03, "r²SCAN+rVV10": 0.1, "optB88-vdW": 0.03, "RPBE": -0.08, "range": "0.18 eV, of values near zero (0.07 eV without RPBE)"}, "reaction_energy_eV": {"rev-vdW-DF2": 0.11, "r²SCAN+rVV10": 0.18, "optB88-vdW": 0.12, "RPBE": -0.08, "range": "0.26 eV, 212% of their mean size (0.07 eV without RPBE)", "signs": "differ, but only by RPBE's"}, "rates": {"about": "By transition-state theory, at kT/h over the highest in free energy of the top and the two sides, with no tunnelling, diffusion or count of equivalent paths. Where two fragments meet, a constant is per site, and is to be multiplied by both coverages. The adsorbate's atoms vibrate harmonically on a rigid slab, with imaginary modes and those under 50 cm⁻¹ raised to that, which understates the entropy of what is loosely bound.", "°C": [200, 300, 400], "forward": {"rev-vdW-DF2_zero_point_change_to_the_top_eV": 0.0, "rev-vdW-DF2_prefactor_over_the_top_at_300_°C_per_s": "2.0e+13", "log10_rate_constant_per_s": {"rev-vdW-DF2": [12.1, 12.4, 12.6], "r²SCAN+rVV10": [11.3, 11.8, 12.1], "optB88-vdW": [12.0, 12.3, 12.5], "RPBE": [13.0, 13.1, 13.1], "range": [1.7, 1.3, 1.0], "range_without_RPBE": [0.8, 0.6, 0.5]}}, "backward": {"rev-vdW-DF2_zero_point_change_to_the_top_eV": 0.0, "rev-vdW-DF2_prefactor_over_the_top_at_300_°C_per_s": "1.1e+13", "log10_rate_constant_per_s": {"rev-vdW-DF2": [13.0, 13.1, 13.1], "r²SCAN+rVV10": [13.0, 13.1, 13.1], "optB88-vdW": [13.0, 13.1, 13.1], "RPBE": [11.8, 12.1, 12.3], "range": [1.2, 1.0, 0.8], "range_without_RPBE": [0.0, 0.0, 0.0]}}}, "in_rev-vdW-DF2": {"apart": {"Ti(NH2)(HI)I2*": "Ti to 1 N and 4 Ti; I to 1 Ti (×3); N to 1 Ti", "Ti(NH2)I2*": "Ti to 1 N and 4 Ti; I to 1 Ti (×2); N to 1 Ti", "HI*": "I to 1 Ti"}, "along_the_path": {"before": {"eV_against_the_top_on_the_structures_mesh": -0.03, "parting_Ti1–I2_Å": 3.48, "bonded": "Ti to 1 N and 4 Ti; I to 1 Ti (×3); N to 1 Ti"}, "top": {"eV_against_the_top_on_the_structures_mesh": 0.0, "parting_Ti1–I2_Å": 5.09, "bonded": "Ti to 1 N and 4 Ti; I to 1 Ti (×2); N to 1 Ti"}, "after": {"eV_against_the_top_on_the_structures_mesh": 0.0, "parting_Ti1–I2_Å": 5.09, "bonded": "Ti to 1 N and 4 Ti; I to 1 Ti (×2); N to 1 Ti"}}, "at_the_top": {"bonds_to_the_slab_Å": {"Ti1–N(s)": [1.95], "Ti1–Ti(s)": [2.88, 3.04, 3.04, 3.18], "I4–Ti(s)": [3.07], "I5–Ti(s)": [3.07], "N6–Ti(s)": [2.17]}, "own_bonds_Å": {"I2–H3": 1.65, "Ti1–I4": 2.68, "Ti1–I5": 2.68, "Ti1–N6": 2.01, "N6–H7": 1.02, "N6–H8": 1.02}, "bader_charge_e": -0.25, "bader_charges_e": {"Ti1": 1.52, "I2": 0.04, "H3": -0.08, "I4": -0.59, "I5": -0.59, "N6": -1.25, "H7": 0.36, "H8": 0.35}, "work_function_eV": {"clean": 3.17, "with_it": 3.57}, "d_band_centre_of_the_bonded_atoms_when_clean_eV": 0.79, "moment_of_the_cell_μB": 0.34, "largest_move_of_a_slab_atom_Å": 0.16, "wavenumbers_cm-1": "11 18 29 33 45 47 60 65 97 143 154 264 271 292 306 352 523 542 597 616 1466 2046 3345 3427", "structure_Å": "Ti1 0.00 0.00 2.03; I2 4.92 0.95 2.96; H3 5.43 1.05 4.52; I4 1.00 -2.30 2.98; I5 0.03 2.50 2.98; N6 -1.96 -0.41 2.15; H7 -2.57 0.31 2.55; H8 -2.22 -1.31 2.56; Ti(s) -0.27 2.19 -0.06; Ti(s) -1.99 -0.41 -0.02; Ti(s) 0.59 -2.13 -0.06; Ti(s) 2.28 0.46 -0.13; N(s) 0.15 0.03 0.08"}}, "notes": ["In rev-vdW-DF2, r²SCAN+rVV10, optB88-vdW, RPBE the top lies below the reactants or the products, so the barrier is only the rise to the higher of those."], "run_times": ["a search for a fragment's poses with the learned potential PET-MAD (104 atoms): 967 s on 16 vCPUs (AMD EPYC).", "a search for a step's saddles with the learned potential PET-MAD, 2 runs (104 atoms): 1,165 to 1,183 s each on 16 vCPUs (Intel Xeon).", "rev-vdW-DF2 search for a saddle and its ends in our DFT code, with the learned potential PET-MAD choosing the steps, 5 runs (104 atoms): 1,156 to 10,496 s each on 16 vCPUs (Intel Xeon).", "rev-vdW-DF2 relaxation of a slab in our DFT code (96 atoms): 72 s on 16 vCPUs (Intel Xeon).", "rev-vdW-DF2 single point on a slab in our DFT code, with a search for lower electronic states, 2 runs (96 atoms): 53 to 339 s each on 16 vCPUs (AMD EPYC, Intel Xeon).", "r²SCAN+rVV10 single point on a slab in our DFT code, with a search for lower electronic states (96 atoms): 141 s on 16 vCPUs (AMD EPYC).", "optB88-vdW single point on a slab in our DFT code, with a search for lower electronic states (96 atoms): 53 s on 16 vCPUs (AMD EPYC).", "RPBE single point on a slab in our DFT code, with a search for lower electronic states (96 atoms): 125 s on 16 vCPUs (Intel Xeon).", "searches for saddles and their ends with a learned potential, and not DFT (104 atoms): 27 s on one shared H100.", "rev-vdW-DF2 single point on a slab in our DFT code, with a search for lower electronic states (104 atoms): 218 s on 32 vCPUs (AMD EPYC).", "r²SCAN+rVV10 single point on a slab in our DFT code, with a search for lower electronic states (104 atoms): 263 s on 32 vCPUs (AMD EPYC).", "optB88-vdW single point on a slab in our DFT code, with a search for lower electronic states (104 atoms): 175 s on 32 vCPUs (AMD EPYC).", "RPBE single point on a slab in our DFT code, with a search for lower electronic states (104 atoms): 189 s on 32 vCPUs (AMD EPYC).", "rev-vdW-DF2 force constants of an adsorbate by finite differences in our DFT code, 2 runs (104 atoms): 1,065 to 1,389 s each on 16 vCPUs (Intel Xeon)."]}